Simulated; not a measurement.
{"formula": "CuMg2IrO6", "space_group": "P2_1/c", "property": "electric field gradients and quadrupole couplings", "method": {"name": "r²SCAN+U (U = 3 eV on Cu)", "program": "dft", "known_error": "These runs use the DFT code's usual PAW data, as the ground state did."}, "notes": ["The gradients are for atoms at rest. Vzz is the tensor's principal value of largest size. A coupling is the size of eQVzz/h, for the isotope's tabulated quadrupole moment Q (Stone, IAEA, INDC(NDS)-0833, 2021). A site's number counts its element's sites in the structure's order.", "Spin–orbit coupling is left out, which can move the gradients at and beside Ir. In our tests it moved some heavy elements' by next to nothing, and Bi's in Bi₂Se₃ by over half.", "The gradients are those of the magnetic state, whose order, uneven filling of the orbitals or slight distortion can give a site a gradient or an asymmetry that the structure's symmetry forbids. Where it makes a site's atoms differ, the largest is given. An NQR line leaves out the hyperfine field of that order, which would split it.", "The gradient at Ir depends on how its open d shell is filled, which spin–orbit coupling, left out here, can change. In our tests on four salts of Fe with nearly degenerate d orbitals, the splittings were mostly 1.6 to 3 times too large.", "The remaining notes are on the crystal's structure and ground state.", "The ground state's two gaps alone don't show whether spin–orbit coupling has inverted the bands.", "The magnetic orders were compared without spin–orbit coupling, which is strong on Ir, and can change which is lowest.", "r²SCAN+U can choose the wrong magnetic order, or give one to a crystal that really has none.", "Where Cu is beyond divalent, the gap and the moments can be false: r²SCAN with a U gave both to LaCuO₃, whose films are paramagnetic metals (Wang et al., arXiv:2504.07369, 2025)."], "caution": "Some of these results are doubtful; see the notes after them.", "structure": {"cell": {"a": 4.849, "b": 5.119, "c": 9.607, "beta": 119.59}, "sites": [["Cu", "2a", 0, 0, 0], ["Mg", "4e", 0.204, 0.0659, 0.7438], ["Ir", "2d", 0.5, 0, 0.5], ["O", "4e", 0.1251, 0.2031, 0.4286], ["O", "4e", 0.2032, 0.7044, 0.401], ["O", "4e", 0.4638, 0.0882, 0.2981]], "relaxed_in": "r²SCAN+U (U = 3 eV on Cu)", "starting_structure": "a calculated one from the Materials Project"}, "values": {"sites": {"Cu": {"Vzz_1e21_V_per_m2": -10.8, "asymmetry": 0.09, "isotope": "63Cu", "quadrupole_coupling_size_MHz": 57.7, "highest_NQR_line_MHz": 28.9}, "Mg": {"Vzz_1e21_V_per_m2": 1.53, "asymmetry": 0.47, "isotope": "25Mg", "quadrupole_coupling_size_MHz": 7.38, "highest_NQR_line_MHz": 2.13}, "Ir": {"Vzz_1e21_V_per_m2": 17.2, "asymmetry": 0.83, "Vzz_axis": "at 79° to its shortest bond (to O)", "isotope": "191Ir", "quadrupole_coupling_size_MHz": 339, "highest_NQR_line_MHz": 188}, "O1": {"Vzz_1e21_V_per_m2": 7.61, "asymmetry": 0.66, "isotope": "17O", "quadrupole_coupling_size_MHz": 4.71, "highest_NQR_line_MHz": 1.32}, "O2": {"Vzz_1e21_V_per_m2": 9.39, "asymmetry": 0.39, "isotope": "17O", "quadrupole_coupling_size_MHz": 5.81, "highest_NQR_line_MHz": 1.69}, "O3": {"Vzz_1e21_V_per_m2": 6.47, "asymmetry": 0.47, "isotope": "17O", "quadrupole_coupling_size_MHz": 4.0, "highest_NQR_line_MHz": 1.15}}}, "ground_state": {"method": "r²SCAN+U", "program": "dft", "energy_above_hull_meV_per_atom": 47, "magnetic_order": "antiferromagnetic"}, "notes_on_the_results": {"notes": ["By Löwdin's projections in the DFT code, Ir's d orbitals hold 6.57 electrons, and dxy + dx²−y² − (dxz + dyz)/2 − dz² is −0.07, with z along the axis of Vzz. These counts move charge from anions to cations, so they compare only between sites with like neighbours, and to about 0.03 electron. A positive imbalance makes Vzz more positive, but uneven p orbitals, which aren't counted, often outweigh it.", "The gradient at Ir is less sure than the known error says.", "Where the asymmetry is near 1, Vzz's sign and axis say little.", "The remaining notes are on the crystal's structure and ground state.", "The electrons with a U may settle in several states, and this is the lowest that a search found in this cell.", "The crystal has moments on Ir, which has no U, and in our tests on such compounds so narrow a gap in r²SCAN+U was typically a seventh of HSE06's."]}, "run_times": {"this_property": ["r²SCAN+U single point with electric field gradients (20 atoms, 432 k-points, spin-polarised): 1.9 min on 16 vCPUs (Intel Xeon).", "r²SCAN+U single point (20 atoms, 432 k-points, spin-polarised): 2.1 min on 16 vCPUs (AMD EPYC).", "Together these used 64 vCPU-minutes."]}}